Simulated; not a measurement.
{"formula": "RbPrHP3O10", "space_group": "P-1", "property": "elastic stiffness", "method": {"name": "r²SCAN, from the stresses under strains of about 1% with the atoms relaxed, at 0 K", "program": "our DFT code", "known_error": "In our tests of r²SCAN on semiconductors and insulators without moments, the bulk modulus was typically 6% from the measured one (167 crystals), and the shear modulus 4%, mostly too high (57)."}, "notes": ["The constants are the independent ones, in Voigt's notation, with x along a and y in the plane of a and b.", "The first three moduli are a polycrystal's, as Hill's means of Reuss's and Voigt's bounds, and they give the sound speeds and the Debye temperature. The hydrostatic bulk modulus is a single crystal's, in the limit of zero pressure. The minimum conductivity is Cahill's estimate of what vibrations alone would carry in the same solid fully disordered, at high temperature, and isn't the crystal's.", "An elastically stable crystal can still have unstable vibrations.", "With 4f held in the core, any softening from those electrons' order or their response to a strain is left out. In our tests on 19 such crystals of trivalent lanthanides, eight of them elements, the bulk modulus was typically 4% from the measured one.", "The remaining notes are on the crystal's structure and ground state.", "Pr is calculated as trivalent, with its 4f electrons held in the core, so their moment and levels are left out. Its PAW file is pslibrary's, regenerated with an added f projector that was set by agreement with VASP.", "Pr's filled 4f level can really lie above the anions' bands, and narrow the gap greatly.", "The gap in r²SCAN is usually too narrow, unless a real 4f level lies inside it."], "caution": "The crystal's structure or ground state is in some doubt; see the notes after the results.", "structure": {"cell": {"a": 7.102, "b": 7.826, "c": 8.687, "alpha": 74.23, "beta": 74.45, "gamma": 82.9}, "sites": [["Rb", "2i", 0.2042, 0.2102, 0.0268], ["Pr", "2i", 0.2281, 0.133, 0.5097], ["H", "2i", 0.3115, 0.6979, 0.0765], ["P", "2i", 0.1478, 0.5436, 0.6388], ["P", "2i", 0.3213, 0.8051, 0.3443], ["P", "2i", 0.3312, 0.7329, 0.8135], ["O", "2i", 0.0374, 0.3441, 0.3339], ["O", "2i", 0.1319, 0.9234, 0.3716], ["O", "2i", 0.1369, 0.3465, 0.676], ["O", "2i", 0.2021, 0.8947, 0.7621], ["O", "2i", 0.27, 0.6037, 0.4515], ["O", "2i", 0.2869, 0.573, 0.7449], ["O", "2i", 0.2596, 0.6453, 1.0022], ["O", "2i", 0.4039, 0.794, 0.1699], ["O", "2i", 0.4576, 0.8662, 0.4257], ["O", "2i", 0.4523, 0.2461, 0.2403]], "relaxed_in": "r²SCAN", "starting_structure": "a calculated one from the Materials Project"}, "values": {"bulk_modulus_GPa": 38.0, "shear_modulus_GPa": 23.1, "young_modulus_GPa": 57.7, "poisson_ratio": 0.25, "elastically_stable": true, "elastic_constants_GPa": {"C11": 110, "C12": 22.6, "C13": 25.4, "C22": 52.0, "C23": 23.2, "C33": 75.9, "C44": 20.2, "C55": 24.9, "C66": 24.7, "C14": 4.7, "C15": -3.7, "C16": -3.4, "C24": 9.7, "C25": 5.5, "C26": -0.3, "C34": 12.1, "C35": 6.0, "C36": 4.3, "C45": 5.2, "C46": 4.9, "C56": 5.8}, "density_g_per_cm3": 3.57, "hydrostatic_bulk_modulus_GPa": 33.7, "bulk_modulus_bounds_GPa": [33.7, 42.3], "shear_modulus_bounds_GPa": [21.1, 25.1], "universal_anisotropy_index": 1.2, "bulk_over_shear_modulus": 1.64, "young_moduli_along_x_y_z_GPa": [94.7, 40.1, 59.4], "linear_compressibilities_along_x_y_z_per_TPa": [4.22, 16.3, 9.12], "longitudinal_sound_speed_km_per_s": 4.39, "transverse_sound_speed_km_per_s": 2.55, "mean_sound_speed_km_per_s": 2.82, "debye_temperature_K": 349, "minimum_lattice_thermal_conductivity_W_per_m_K": 0.91}, "ground_state": {"method": "r²SCAN", "program": "our DFT code", "energy_above_hull_meV_per_atom": 0, "magnetic_order_without_4f_moments": "none"}, "notes_on_the_results": {"notes": ["The remaining notes are on the crystal's structure and ground state.", "Learned potentials relaxed some other structures of this formula and put them higher, and DFT didn't calculate them, so one may still be lower."]}, "run_times": {"this_property": ["Our DFT code, r²SCAN relaxation in a fixed cell for the elastic constants, 13 runs (32 atoms, 48 k-points): from 37 s (8 steps) to 80 s (5 steps) on 16 vCPUs, summing to 11 min."]}}